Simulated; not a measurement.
{"formula": "La2EuB10O19", "space_group": "C2", "property": "magnetic ordering temperature, exchange couplings and magnons", "method": {"name": "r²SCAN+U (U = 5.4 eV on Eu) linear response, with a classical Monte Carlo", "program": "The DFT code and UppASD 6.0.2", "known_error": "In our tests its ordering temperature was within a fifth of the measured one for two antiferromagnetic insulators of Eu, but up to nearly twice it for two ferromagnetic ones and for MnF₂, and 14 to 41% too low for 9 of 12 insulators of 3d elements."}, "notes": ["These values belong to the calculated collinear order, which may well not be the real one, and another order would have others.", "The spins are turned slightly, with all the electrons free to relax, and the energy is mapped on E = −Σ J e·e over pairs of unit vectors, so a positive J favours parallel spins.", "The response is on a k-mesh of 64 points, with 332 empty bands and a smearing of 0.05 eV.", "The remaining notes are on the crystal's structure and ground state.", "r²SCAN can make the volume of a compound of divalent Eu 5% too small.", "r²SCAN puts europium's filled 4f states too high, so the real gap may be much wider than r²SCAN's.", "r²SCAN can choose the wrong magnetic order, or give one to a crystal that really has none."], "caution": "Some of these results are doubtful; see the notes after them.", "values": {"curie_temperature_K": null}, "structure": {"cell": {"a": 11.157, "b": 6.578, "c": 9.213, "beta": 91.41}, "sites": [["La", "4c", 0.1641, 0, 0.6452], ["Eu", "2a", 0, 0.1831, 0], ["B", "4c", 0.0386, 0.6758, 0.3433], ["B", "4c", 0.0654, 0.3059, 0.3755], ["B", "4c", 0.1161, 0.4427, 0.7636], ["B", "4c", 0.1724, 0.9837, 0.2953], ["B", "4c", 0.2338, 0.977, 0.0342], ["O", "2b", 0, 0.2314, 0.5], ["O", "4c", 0.0189, 0.2927, 0.7484], ["O", "4c", 0.0721, 0.8743, 0.3699], ["O", "4c", 0.0731, 0.6471, 0.7141], ["O", "4c", 0.1103, 0.5198, 0.388], ["O", "4c", 0.1461, -0.0122, 0.1399], ["O", "4c", 0.1487, 0.4543, 0.9186], ["O", "4c", 0.1753, 0.1867, 0.3615], ["O", "4c", 0.198, -0.0029, 0.8944], ["O", "4c", 0.2164, 0.3759, 0.6759]], "relaxed_in": "r²SCAN", "starting_structure": "a guess, made by putting other elements into another crystal's structure, and relaxing or resizing it with learned potentials"}, "ground_state": {"method": "r²SCAN", "program": "dft", "energy_above_hull_meV_per_atom": 0, "magnetic_order": "ferromagnetic", "kind_of_order_is_decided_in_this_method": false}, "notes_on_the_results": {"notes": ["In this calculation it is an insulator. Its spins are Eu 7.00 μB, with what they induce around them.", "No coupling reaches 0.01 meV, so its spins are as good as free, and there are no values.", "In our tests this response put near neighbours' couplings up to about 4 meV too far in favour of the order that it started from. With couplings as weak as these, that can decide whether the order is stable, and raise its temperature and its magnons' energies and speeds.", "The remaining notes are on the crystal's structure and ground state.", "The magnetic order is undecided, since the lowest states are too close to rank with confidence."]}, "run_times": {"this_property": ["r²SCAN+U single point (32 atoms, 48 k-points, spin-polarised, light settings): 16 s on 16 vCPUs (Intel Xeon).", "r²SCAN+U single point with exchange couplings (32 atoms, 64 k-points, spin-polarised): 4.9 min on 32 vCPUs (Intel Xeon).", "Together these used 2.7 vCPU-hours."]}}